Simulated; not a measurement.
{"formula": "PtAu5", "space_group": "Cmmm", "property": "orbital make-up of the electronic states", "method": {"name": "r²SCAN, with Löwdin's projections of the states", "program": "our DFT code", "known_error": "In our tests on 61 crystals, our DFT code and VASP agreed within 0.05 eV on a centre and 1 point on a share nine times in ten, but another choice of orbitals often changes a share by 10 to 60% of itself, and typically moves a centre by 0.1 eV, or by 0.3 for an early metal's d and 0.7 for a metal's p."}, "notes": ["Our DFT code projects the states on free atoms' orbitals, made orthogonal by Löwdin's method, and our own script averages over energy, so counts and shares are approximate.", "A shell's centre is the mean energy of the middle 80% of its filled states, over all its element's atoms, and its marks are the means around their 10% and 90% points. Its count includes its share of the bonds, so a formally empty shell has one too.", "Energies are from the Fermi level, and states are counted down to −12 eV. A shell may have gaps between its marks, so its centre is a mean and needn't be a level. Weight in a distant band can pull a mark far out, and the centre too.", "Densities of states are of both spins, and are converged to about 5%, except beside narrow peaks and in dips. Those at the Fermi level are averaged over about 0.1 eV, so beside a steep edge they take in its tail.", "These states are calculated without spin–orbit coupling, which would split Au 5d and Pt 5d."], "caution": "Some of these results are doubtful; see the notes after them.", "structure": {"cell": {"a": 4.166, "b": 12.036, "c": 4.094}, "sites": [["Pt", "2a", 0, 0, 0], ["Au", "2c", 0.5, 0, 0.5], ["Au", "4i", 0, 0.3342, 0], ["Au", "4j", 0, 0.1645, 0.5]], "relaxed_in": "r²SCAN", "starting_structure": "a calculated one from the Alexandria database"}, "values": {"filled_shells": {"Pt 5d": {"electrons_per_atom": 9.2, "centre_eV": -2.35, "lower_mark_eV": -5.4, "upper_mark_eV": -0.9}, "Au 5d": {"electrons_per_atom": 9.7, "centre_eV": -4.17, "lower_mark_eV": -6.3, "upper_mark_eV": -1.9}}, "states_at_the_fermi_level_per_eV_per_atom": 0.29, "mean_states_per_eV_per_atom_in_ranges_from_the_fermi_level": {"−1.5 to 0 eV": 0.83, "−0.3 to 0 eV": 0.37, "0 to 0.3 eV": 0.25, "0 to 1.5 eV": 0.27}, "shares_at_the_fermi_level_percent": {"Au 5d": 29, "Pt 5d": 19, "the rest": 52}, "states_at_the_fermi_level_per_eV_per_atom_of_its_element": {"Pt 5d": 0.33, "Au 5d": 0.1}}, "ground_state": {"method": "r²SCAN", "program": "our DFT code", "energy_above_hull_meV_per_atom": 13, "magnetic_order": "none"}, "notes_on_the_results": {"notes": ["Within 1.5 eV of the Fermi level the density of states, per eV and atom and averaged over about 0.1 eV, is highest (1.69) at −1.25 eV. Within 1.5 eV of the Fermi level it is lowest (0.22) at +0.45 eV.", "The rest of the states lies in shells that aren't named, such as most elements' outer s, or in no orbital, as between the atoms. At the Fermi level it is so large that the named shells are a poor description. Most metals' empty p shells aren't projected on, so their neighbours' counts and shares take in part of that weight."]}, "run_times": {"this_property": ["Our DFT code, r²SCAN single point with density of states (6 atoms, 9×9×9 k-mesh, 4,624-point k-mesh for the density of states): 24 s on 16 vCPUs (AMD EPYC)."]}}